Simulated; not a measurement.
{"material": "P6/mmm SrPd₅(10-10) on P-3m1 Sb₂Te(0001)", "family": "joints between two conductors", "design": {"substrate": "Sb2Te", "film": "SrPd5", "fit": 1}, "method": "One abrupt interface between two stoichiometric slabs in vacuum, at 0 K, with the film strained to the substrate. Indices are on the axes of each space group's standard setting. Each crystal was relaxed beforehand in r²SCAN+rVV10 in VASP. The learned potential PET-MAD ranked its faces and endings, and with D3 chose the arrangement, and but for magnetic metals and some other magnets set the film's thinning and inner displacements and each slab's far face, which DFT holds as they are. r²SCAN+rVV10 in our DFT code (PAW, 480 eV, dipole correction) relaxed up to 6 Å on each side of the interface, and the same atoms of each slab alone, for up to three pairs of endings. The values are those of the pair with the highest work of separation less the cost of its two cuts, which is the potential's less what the bare slabs gain in DFT.", "check_against_measurements": {"summary": "The works were compared with published values for 30 pairs. The 6 pairs of solid elements, whose values rest on estimated surface energies, were 0.27 J/m² off (root mean square), but the 24 of a metal on a carbide, nitride or boride, mostly measured as liquid drops and then raised by 28% (the median by which the solid metals' calculated surface energies exceed their liquids' measured surface tensions), were 1.3 J/m² too high on average, and their differences hardly beat predicting none (1.15 against 1.26 J/m²). The work functions of 41 faces, nearly all of elements, were 0.31 eV off, and 0.11 eV too low on average. Works between other compounds, and the distance, are unchecked. About a fifth of the library was added after this comparison: most of its magnets, ordered alloys and semimetals, every crystal of over 24 atoms, and those with Pr, Nd or a noble gas.", "properties": {"work of separation": {"bar": "missed, with an error in a change of 1.18 J/m², against a bar of 0.45 and 1.44 for predicting no change", "least_change_taken_as_resolved": "1.45 J/m²"}, "contact potential": {"bar": "missed, with an error in a change of 0.41 eV, against a bar of 0.30 and 0.82 for predicting no change", "least_change_taken_as_resolved": "0.45 eV"}}}, "warnings": ["Nothing tests how far the two crystals would react in time, or whether this interface could be grown. Other faces, endings or oxygen contents can give very different values."], "caution": "Some of these results are doubtful; see the notes after them.", "substrate": {"formula": "Sb2Te", "space_group": "P-3m1", "lattice_lengths_A": [4.316, 4.316, 17.768], "face": "(0001)", "cells_in_the_ending": 1, "outer_planes_before_relaxing": "Sb, Sb at 1.5 Å", "on_the_relaxed_bare_face": "each element's outermost atom lies at a depth of 0.0 Å for Sb and 7.9 Å for Te", "bare_work_function_eV": 4.34}, "film": {"formula": "SrPd5", "space_group": "P6/mmm", "lattice_lengths_A": [5.387, 5.387, 4.39], "face": "(10-10)", "cells_in_the_ending": 1, "outer_planes_before_relaxing": "Pd, Pd₂ at 0.8 Å, Pd at 1.6 Å", "on_the_relaxed_bare_face": "each element's outermost atom lies at a depth of 0.0 Å for Pd and 2.9 Å for Sr", "note": "The lattice lengths are the unstrained crystal's, and the bare levels the strained film's.", "bare_work_function_eV": 5.33}, "fit": "4 cells of SrPd₅(10-10) on 6 of Sb₂Te(0001), with [0001] along [11-20], in 96.8 Å² and 126 atoms; the film is strained by +4.1% and −1.7% in the plane and −0.7% along its normal", "values": {"work_of_separation_J_per_m2": 2.41, "shortest_distance_across_A": 2.49, "contact_potential_eV": 1.0}, "standard_errors": {"contact_potential_eV": 0.09}, "definitions": {"work_of_separation_J_per_m2": "The energy to part the interface into two relaxed slabs, with the film still strained.", "shortest_distance_across_A": "The shortest distance between an atom of the substrate and one of the film.", "contact_potential_eV": "The film's work function less the substrate's, on the bare faces that join.", "standard_errors": "Rough allowances for tied endings, a field in a slab, charge in r²SCAN's bands or a semimetal's gap on the k-mesh. They aren't statistical, and leave out the method's own error."}, "search": ["the learned potential PET-MAD, with D3's dispersion, relaxed 32 placings of 4 pairs of endings, and has a work of separation of 2.60 J/m² for this one", "Sb₂Te ends, before relaxing and in one cell of its face, in Sb, Sb at 1.5 Å", "SrPd₅ ends, before relaxing and in one cell of its face, in Pd, Pd₂ at 0.8 Å, Pd at 1.6 Å"], "other_endings": ["in the same DFT with Sb₂Te ending in Te, Sb at 1.7 Å, which ranks 0.32 J/m² behind: contact potential +0.93 eV and work of separation 2.09 J/m², with a bare work function of 4.41 eV for Sb₂Te and Pd–Te nearest across (its joined cell's furthest atom, of Sb, moved 2.62 Å; less sure, for a rearranged joined cell)", "in the same DFT with SrPd₅ ending in SrPd, Pd at 1.6 Å, Pd₂ at 2.3 Å, which ranks 1.02 J/m² behind: contact potential −1.28 eV and work of separation 1.39 J/m², with a bare work function of 3.06 eV for SrPd₅ and Pd–Sb nearest across (its joined cell's furthest atom, of Sb, moved 1.07 Å)"], "bonding": "shortest distance across 2.49 Å (Pd–Sb, the film's atom first); contacts within 1.17 times their covalent radii and 0.7 Å of both atoms' shortest: Pd–Sb 42.4 per nm² at 2.49–3.23 Å", "structure": {"cell_A": [[4.316, 0.0, 0.0], [0.0, 22.425, 0.0], [0.0, 0.0, 43.2]], "symbols": "Te Sb Te Sb Te Sb Sb Sb Sb Te Sb Te Sb Te Sb Sb Sb Sb Te Sb Te Sb Te Sb Sb Sb Sb Te Sb Te Sb Te Sb Sb Sb Sb Te Sb Te Sb Te Sb Sb Sb Sb Te Sb Te Sb Te Sb Sb Sb Sb Sr Pd Pd Pd Pd Pd Sr Pd Pd Pd Pd Pd Sr Pd Pd Pd Pd Pd Sr Pd Pd Pd Pd Pd Sr Pd Pd Pd Pd Pd Sr Pd Pd Pd Pd Pd Sr Pd Pd Pd Pd Pd Sr Pd Pd Pd Pd Pd Sr Pd Pd Pd Pd Pd Sr Pd Pd Pd Pd Pd Sr Pd Pd Pd Pd Pd Sr Pd Pd Pd Pd Pd", "substrate_atoms": 54, "positions_from_the_learned_potential_A": [[0.0, 2.49, 7.1], [2.16, 1.25, 8.78], [0.0, 0.0, 10.74], [0.0, 2.49, 12.66], [2.16, 1.25, 14.35], [0.0, 0.0, 16.9], [4.3, 2.49, 18.33], [2.13, 1.56, 20.42], [4.31, 0.47, 22.06], [2.16, 6.23, 7.1], [0.0, 4.99, 8.78], [2.16, 3.74, 10.74], [2.16, 6.23, 12.66], [4.32, 4.98, 14.35], [2.16, 3.74, 16.9], [2.13, 6.19, 18.47], [0.48, 4.48, 20.78], [2.65, 3.96, 22.87], [0.0, 9.97, 7.1], [2.16, 8.73, 8.78], [0.0, 7.48, 10.74], [0.0, 9.97, 12.66], [2.16, 8.72, 14.35], [0.0, 7.48, 16.9], [0.01, 9.96, 18.47], [2.15, 8.56, 20.48], [0.01, 7.07, 21.94], [2.16, 13.71, 7.1], [0.0, 12.46, 8.78], [2.16, 11.21, 10.74], [2.16, 13.7, 12.66], [4.32, 12.46, 14.35], [2.16, 11.21, 16.9], [2.16, 13.69, 18.45], [0.02, 12.24, 21.93], [2.17, 9.71, 23.14], [0.0, 17.44, 7.1], [2.16, 16.2, 8.78], [0.0, 14.95, 10.74], [0.0, 17.44, 12.66], [2.16, 16.2, 14.35], [0.0, 14.95, 16.9], [4.31, 17.45, 18.42], [0.02, 17.58, 22.1], [2.17, 14.98, 22.86], [2.16, 21.18, 7.1], [0.0, 19.94, 8.78], [2.16, 18.69, 10.74], [2.16, 21.18, 12.66], [0.0, 19.93, 14.35], [2.16, 18.69, 16.9], [2.15, 21.26, 18.57], [0.0, 20.28, 20.69], [2.16, 20.27, 22.94], [2.18, 17.9, 35.9], [0.02, 15.1, 36.1], [2.18, 20.71, 34.56], [0.02, 19.3, 33.78], [0.02, 16.5, 33.78], [2.18, 17.9, 32.96], [2.18, 15.1, 31.46], [0.02, 17.9, 31.46], [2.18, 17.9, 29.93], [0.02, 16.5, 29.16], [0.02, 19.3, 29.16], [2.18, 15.11, 28.38], [2.17, 17.95, 26.84], [0.02, 15.01, 26.86], [2.18, 20.79, 25.43], [0.02, 19.36, 24.4], [0.02, 16.57, 24.67], [2.18, 17.73, 23.57], [2.18, 12.3, 35.9], [0.02, 9.49, 36.1], [2.18, 15.1, 34.56], [0.02, 13.7, 33.78], [0.02, 10.9, 33.78], [2.18, 12.3, 32.96], [2.18, 9.5, 31.46], [0.02, 12.29, 31.46], [2.18, 12.3, 29.93], [0.02, 10.89, 29.16], [0.02, 13.7, 29.16], [2.18, 9.49, 28.43], [2.18, 12.3, 26.82], [0.02, 9.53, 26.9], [2.18, 15.11, 25.42], [0.02, 13.9, 24.12], [0.01, 10.87, 24.31], [2.17, 12.35, 23.41], [2.18, 6.69, 35.9], [0.02, 3.88, 36.1], [2.18, 9.49, 34.56], [0.02, 8.09, 33.78], [0.02, 5.29, 33.78], [2.18, 6.69, 32.96], [2.18, 3.89, 31.46], [0.02, 6.69, 31.46], [2.18, 6.69, 29.93], [0.02, 5.29, 29.16], [0.02, 8.09, 29.16], [2.17, 3.88, 28.41], [2.2, 6.66, 26.85], [0.01, 3.89, 26.89], [2.18, 9.43, 25.6], [0.03, 8.13, 24.39], [0.02, 5.34, 24.57], [2.17, 6.6, 23.55], [2.18, 1.08, 35.9], [0.02, 20.7, 36.1], [2.18, 3.89, 34.56], [0.02, 2.48, 33.78], [0.02, 22.11, 33.78], [2.18, 1.08, 32.96], [2.18, 20.71, 31.46], [0.02, 1.08, 31.46], [2.18, 1.08, 29.93], [0.02, 22.11, 29.16], [0.02, 2.48, 29.16], [2.18, 20.72, 28.4], [2.2, 1.12, 26.81], [0.02, 20.71, 26.88], [2.15, 3.91, 25.39], [0.01, 2.51, 24.53], [0.03, 22.18, 24.56], [2.16, 1.32, 23.38]], "relaxed_positions_A": [[0.0, 2.49, 7.1], [2.16, 1.25, 8.78], [0.0, 0.0, 10.74], [0.0, 2.49, 12.66], [2.16, 1.25, 14.35], [0.0, 0.0, 16.9], [4.3, 2.47, 18.32], [2.13, 1.61, 20.5], [4.33, 0.46, 22.09], [2.16, 6.23, 7.1], [0.0, 4.99, 8.78], [2.16, 3.74, 10.74], [2.16, 6.23, 12.66], [4.32, 4.98, 14.35], [2.16, 3.74, 16.9], [2.13, 6.18, 18.48], [0.32, 4.4, 20.83], [2.44, 4.0, 22.99], [0.0, 9.97, 7.1], [2.16, 8.73, 8.78], [0.0, 7.48, 10.74], [0.0, 9.97, 12.66], [2.16, 8.72, 14.35], [0.0, 7.48, 16.9], [0.0, 9.96, 18.46], [2.22, 8.45, 20.65], [0.06, 6.97, 22.07], [2.16, 13.71, 7.1], [0.0, 12.46, 8.78], [2.16, 11.21, 10.74], [2.16, 13.7, 12.66], [4.32, 12.46, 14.35], [2.16, 11.21, 16.9], [2.16, 13.7, 18.46], [0.03, 12.34, 22.07], [2.19, 9.81, 23.2], [0.0, 17.44, 7.1], [2.16, 16.2, 8.78], [0.0, 14.95, 10.74], [0.0, 17.44, 12.66], [2.16, 16.2, 14.35], [0.0, 14.95, 16.9], [4.32, 17.44, 18.43], [0.03, 17.68, 22.17], [2.19, 15.03, 22.89], [2.16, 21.18, 7.1], [0.0, 19.94, 8.78], [2.16, 18.69, 10.74], [2.16, 21.18, 12.66], [0.0, 19.93, 14.35], [2.16, 18.69, 16.9], [2.15, 21.23, 18.54], [-0.0, 20.26, 20.74], [2.17, 20.32, 23.09], [2.2, 17.91, 36.0], [0.04, 15.1, 36.19], [2.2, 20.71, 34.65], [0.04, 19.31, 33.88], [0.04, 16.51, 33.88], [2.2, 17.91, 33.06], [2.2, 15.11, 31.56], [0.04, 17.9, 31.56], [2.2, 17.91, 30.03], [0.04, 16.5, 29.26], [0.04, 19.31, 29.26], [2.19, 15.12, 28.45], [2.19, 17.96, 26.95], [0.03, 14.98, 26.93], [2.19, 20.78, 25.58], [0.03, 19.39, 24.45], [0.03, 16.67, 24.83], [2.19, 17.71, 23.65], [2.2, 12.3, 36.0], [0.04, 9.49, 36.19], [2.2, 15.1, 34.65], [0.04, 13.7, 33.88], [0.04, 10.9, 33.88], [2.2, 12.3, 33.06], [2.2, 9.5, 31.56], [0.04, 12.3, 31.56], [2.2, 12.3, 30.03], [0.04, 10.9, 29.26], [0.04, 13.7, 29.26], [2.2, 9.48, 28.52], [2.19, 12.3, 26.9], [0.05, 9.55, 26.97], [2.19, 15.16, 25.49], [0.03, 14.04, 24.18], [0.03, 10.86, 24.41], [2.19, 12.42, 23.57], [2.2, 6.69, 36.0], [0.04, 3.89, 36.19], [2.2, 9.5, 34.65], [0.04, 8.09, 33.88], [0.04, 5.3, 33.88], [2.2, 6.69, 33.06], [2.2, 3.89, 31.56], [0.04, 6.69, 31.56], [2.2, 6.69, 30.03], [0.04, 5.29, 29.26], [0.04, 8.09, 29.26], [2.2, 3.87, 28.52], [2.23, 6.64, 26.96], [0.04, 3.91, 26.97], [2.21, 9.38, 25.65], [0.06, 8.13, 24.49], [0.06, 5.29, 24.56], [2.22, 6.68, 23.7], [2.2, 1.09, 36.0], [0.04, 20.71, 36.19], [2.2, 3.89, 34.65], [0.04, 2.49, 33.88], [0.04, 22.11, 33.88], [2.2, 1.09, 33.06], [2.2, 20.71, 31.56], [0.04, 1.09, 31.56], [2.2, 1.09, 30.03], [0.04, 22.11, 29.26], [0.04, 2.49, 29.26], [2.2, 20.73, 28.53], [2.21, 1.12, 26.88], [0.04, 20.73, 26.97], [2.19, 3.88, 25.54], [0.04, 2.52, 24.56], [0.04, 22.17, 24.61], [2.18, 1.3, 23.38]], "largest_force_eV_per_A": 0.031}, "notes_on_the_results": {"warnings": ["Sb₂Te has few states at its Fermi level, which its faces, strain or doping can therefore move, and it's calculated without spin–orbit coupling. On this k-mesh its slab shows a gap of 0.17 eV, within which that level is unsure, and the standard errors allow half of it.", "The joined cell has rearranged, moving an atom of Sb in Sb₂Te by 3.0 Å, and another search could end elsewhere."]}, "run_times": ["structure search with the learned potential PET-MAD and D3 (126 atoms): 287 s on 16 vCPUs (AMD EPYC).", "r²SCAN+rVV10 relaxation of a slab in our DFT code, 7 runs (54 to 126 atoms): 57 to 746 s each on 16 vCPUs (AMD EPYC, Intel Xeon).", "r²SCAN+rVV10 single point of a slab in our DFT code, 3 runs (126 atoms): 723 to 1,041 s each on 60 vCPUs (Intel Xeon).", "r²SCAN+rVV10 single point of a slab in our DFT code, 4 runs (54 to 72 atoms): 174 to 375 s each on 16 vCPUs (AMD EPYC)."]}